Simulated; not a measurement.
{"formula": "Ba2FeSbS5", "space_group": "Pnma", "property": "relaxed structure and formation energy", "method": {"name": "r²SCAN+rVV10", "program": "dft", "known_error": "On compounds with a large volume per atom in our tests, it missed measured formation enthalpies by 0.06 eV per atom and volumes by 1.7% on average. Its competing phases and elements may have used one too. Put on one zero, their energies agreed within 0.13 meV per atom in nine of ten, but about one magnetic run in fifty ended in another state."}, "notes": ["A learned potential took the relaxation's first steps, and DFT finished it. No distortion of lower symmetry was looked for, except any that an order of spins or orbitals brings, so the crystal may be unstable against one.", "The values with spin–orbit coupling rest on a further run, with no atom moved and the spins started along c. All the others leave it out.", "The hull is built from a list of measured and predicted phases of these elements, in the same method. Most of those were relaxed by a learned potential and then loosely by DFT, which in a few left the potential's cell as it was.", "In our tests the cohesive energies of 22 transition metals missed by 0.4 eV per atom on average, and a compound carries its elements' errors in proportion.", "A label such as S1 counts that element's sites, in the structure's order.", "Our list of phases has no other structure of this formula, so none was compared.", "Its gap is called direct or indirect in the zone of the magnetic cell, which is twice as large as the crystal's primitive cell and folds its bands.", "Without a U, the gap in r²SCAN+rVV10 of a compound with moments on an open d shell can be several times too narrow.", "r²SCAN+rVV10 can choose the wrong magnetic order, or give one to a crystal that really has none."], "values": {"formation_energy_eV_per_atom": -1.426, "energy_above_hull_meV_per_atom": 0, "cohesive_energy_eV_per_atom": 4.49, "band_gap_eV": 1.33, "gap_is_direct": true, "least_direct_gap_eV": 1.33, "density_g_per_cm3": 4.27, "volume_Å3_per_atom": 26.48, "magnetic_order": "antiferromagnetic", "kind_of_order_is_decided_in_this_method": true, "net_moment_μB_per_formula_unit": 0.0, "formation_energy_with_spin_orbit_eV_per_atom": -1.424, "band_gap_with_spin_orbit_eV": 1.33, "dimensions_of_bonding": 3, "is_polar": false, "nearest_neighbours_Å": {"Fe–S": 2.2, "Sb–S": 2.44, "Ba–S": 3.24}, "neighbours": {"Ba": "8 S at 3.24 to 3.34 Å", "Fe": "4 S (1 at 2.20, 1 at 2.23 and 2 at 2.28 Å) [FeS₄ tetrahedron, angles 103 to 112°]", "Sb": "6 S (3 at 2.44 to 2.54 and 3 at 3.13 to 3.23 Å) and 1 Fe at 3.23 Å", "S1": "1 Fe at 2.20 Å and 4 Ba (2 at 3.27 and 2 at 3.28 Å)", "S2": "1 Fe at 2.23 Å, 1 Sb at 3.23 Å and 4 Ba (2 at 3.24 and 2 at 3.32 Å)", "S3": "1 Sb at 2.44 Å and 4 Ba (2 at 3.28 and 2 at 3.31 Å)", "S4": "1 Fe at 2.28 Å, 2 Sb at 2.54 and 3.13 Å and 2 Ba at 3.31 and 3.34 Å"}, "shortest_distances_of_other_pairs_Å": {"Ba–Fe": 3.6}, "lowest_mixture_of_other_formulas": [{"formula": "Ba8Sb6S17", "space_group": "P2/c", "share_of_atoms": 0.574, "formation_energy_eV_per_atom": -1.506, "structure_is_from": "the Materials Project"}, {"formula": "BaFe2S4", "space_group": "I4/m", "share_of_atoms": 0.302, "formation_energy_eV_per_atom": -1.169, "structure_is_from": "the Materials Project"}, {"formula": "Ba5Fe4S11", "space_group": "Pmn2_1", "share_of_atoms": 0.123, "formation_energy_eV_per_atom": -1.563, "structure_is_from": "the Materials Project"}], "energy_above_that_mixture_meV_per_atom": -15}, "measured": ["Measured at an unlisted temperature: a = 12.128 Å, b = 8.852 Å and c = 8.917 Å (Geng et al., Inorganic Chemistry, 2011; COD 4324722). The relaxed volume is 0.4% smaller. In the measured cell, the relaxed fractional coordinates put every atom within 0.03 Å of its measured place.", "The measured magnetic order is antiferromagnetic, doubling the two longer axes, at 2 K, by neutron diffraction, on a powder (Sheath et al., Inorganic Chemistry, 2024).", "The measured Néel temperature is 12.1 K, by neutron diffraction, on a powder (Sheath et al., Inorganic Chemistry, 2024).", "The measured direction of the moments is along the shortest axis, of 8.83 Å, at 2 K, by neutron diffraction, on a powder (Sheath et al., Inorganic Chemistry, 2024).", "The measured Weiss temperature is −67 K, fitted between 250 and 300 K, from the magnetic susceptibility, on a powder (Sheath et al., Inorganic Chemistry, 2024).", "A real order can be non-collinear, or repeat over a longer distance than any of the few arrangements that are calculated.", "Measured: band gap 0.95 eV (orthorhombic Pnma, powder, UV-vis-NIR absorption).", "Measured: volume 26.59 Å³/atom (293 K, diffraction)."], "structure": {"cell": {"a": 12.097, "b": 8.847, "c": 8.906}, "sites": [["Ba", "8d", 0.1768, 0.0075, 0.12], ["Fe", "4c", 0.4051, 0.25, 0.3282], ["Sb", "4c", 0.4781, 0.25, 0.9792], ["S", "4c", 0.0063, 0.25, 0.9665], ["S", "4c", 0.2256, 0.25, 0.3841], ["S", "4c", 0.2893, 0.25, 0.8815], ["S", "8d", 0.0543, 0.5489, 0.678]], "relaxed_in": "r²SCAN+rVV10", "before_relaxation": {"source": "a measured one from the Crystallography Open Database", "space_group": "Pnma", "cell": {"a": 12.128, "b": 8.852, "c": 8.917}, "sites": [["Ba", "8d", 0.1771, 0.0069, 0.1223], ["Fe", "4c", 0.4053, 0.25, 0.3293], ["Sb", "4c", 0.4769, 0.25, 0.9819], ["S", "4c", 0.007, 0.25, 0.9652], ["S", "4c", 0.2254, 0.25, 0.386], ["S", "4c", 0.2892, 0.25, 0.8842], ["S", "8d", 0.0543, 0.5486, 0.6779]]}}, "notes_on_the_results": {"notes": ["Through its 8 S, Ba shares faces with 2 Ba, edges with 3 Ba, 3 Fe and 4 Sb, and corners with 8 Ba. Through its 4 S, Fe shares edges with 6 Ba and 1 Sb, and corners with 3 Sb. Through its 6 S, Sb shares edges with 8 Ba, 1 Fe and 2 Sb, and corners with 3 Fe.", "The formation energy is relative to bcc Ba, ferromagnetic bcc Fe, rhombohedral Sb and orthorhombic S₈.", "The relaxed crystal is itself among the listed phases, one from the Materials Project, and the Materials Project or the COD lists a sample in its space group."]}, "run_times": {"relaxation_and_ground_state": ["The learned potential PET-OMat, first guess at the structure, which DFT may not use (36 atoms): 10 s on 4 vCPUs (AMD EPYC).", "r²SCAN+rVV10 single point, 17 runs: from 7 s (36 atoms, 18 k-points, light settings) to 2.0 min (72 atoms, 24 k-points, spin-polarised) on 16 vCPUs (AMD EPYC), summing to 8.1 min.", "r²SCAN+rVV10 relaxation (36 atoms, 18 k-points, spin-polarised, 6 steps): 40 s on 16 vCPUs (AMD EPYC).", "r²SCAN+rVV10 single point with band energies, 3 runs (72 atoms, spin-polarised): from 78 s (9 k-points, bands at 10 k-points) to 3.7 min (24 k-points, bands at 36 k-points) on 16 vCPUs (AMD EPYC), summing to 7.8 min.", "r²SCAN+rVV10+SOC single point with band energies (72 atoms, 9 k-points, bands at 10 k-points): 1.9 h on 16 vCPUs (AMD EPYC).", "Together these used 35 vCPU-hours."]}}